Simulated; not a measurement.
{"formula": "Ag3Au4", "space_group": "I4/mmm", "property": "electric field gradients and quadrupole couplings", "method": {"name": "r²SCAN", "program": "dft", "known_error": "In our tests on 74 crystals, 83 quadrupole couplings of various elements lay typically 10% from the measured ones, and within 25% four times in five, though small ones can be far off."}, "notes": ["The gradients are for atoms at rest. Vzz is the tensor's principal value of largest size. A coupling is the size of eQVzz/h, for the isotope's tabulated quadrupole moment Q (Stone, IAEA, INDC(NDS)-0833, 2021). A site's number counts its element's sites in the structure's order. The gradients are calculated with harder PAW data than usual, which can change the gradients at elements other than Au by about a tenth.", "Spin–orbit coupling is left out, which can move the gradients at and beside Au. In our tests it moved some heavy elements' by next to nothing, and Bi's in Bi₂Se₃ by over half."], "caution": "Some of these results are doubtful; see the notes after them.", "values": {"sites": {"Ag1": {"Vzz_1e21_V_per_m2": null}, "Ag2": {"Vzz_1e21_V_per_m2": -1.73, "asymmetry": 0.0}}}, "structure": {"cell": {"a": 3.468, "c": 20.497}, "sites": [["Ag", "2a", 0, 0, 0], ["Ag", "4e", 0, 0, 0.2859], ["Au", "4e", 0, 0, 0.1433], ["Au", "4e", 0, 0, 0.4287]], "relaxed_in": "r²SCAN", "starting_structure": "a calculated one from the Alexandria database"}, "ground_state": {"method": "r²SCAN", "program": "dft", "energy_above_hull_meV_per_atom": 43, "magnetic_order": "none"}, "notes_on_the_results": {"notes": ["In 10²¹ V/m², Vzz comes out as −0.45 (asymmetry 0.00) at Ag1. That isn't given as a value, since it changes much with the k-points.", "At Au1, a coarser mesh of k-points changes the gradient by 22%.", "At Au2, a coarser mesh of k-points changes the gradient by 9%.", "By Löwdin's projections, Au1's d orbitals hold 9.80 electrons, and dxy + dx²−y² − (dxz + dyz)/2 − dz² is 0.00, with z along the axis of Vzz; Au2's d orbitals hold 9.80 electrons, and dxy + dx²−y² − (dxz + dyz)/2 − dz² is +0.01, with z along the axis of Vzz. These counts move charge from anions to cations, so they compare only between sites with like neighbours, and to about 0.03 electron. A positive imbalance makes Vzz more positive, but uneven p orbitals, which aren't counted, often outweigh it.", "At Ag2, a coarser mesh of k-points may change the gradient by up to a quarter, or by 0.04 × 10²¹ V/m² where it is small.", "The remaining notes are on the crystal's structure and ground state.", "Another structure of this formula, one from Alexandria in space group Immm, lies 41 meV per atom below the crystal."]}, "run_times": {"this_property": ["r²SCAN single point with electric field gradients (7 atoms, 3,200 k-points, 800 eV cutoff): 28 s on 16 vCPUs (AMD EPYC).", "r²SCAN single point with electric field gradients (7 atoms, 1,600 k-points, 800 eV cutoff): 65 s on 4 vCPUs (Intel Xeon).", "r²SCAN single point (7 atoms, 800 k-points): 12 s on 4 vCPUs (AMD EPYC).", "Together these used 13 vCPU-minutes."]}}